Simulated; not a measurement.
{"formula": "CrTa2S6", "space_group": "C2/m", "property": "Bader charges", "method": {"name": "r²SCAN+rVV10, with Bader's analysis of the density", "program": "our DFT code", "known_error": "In our tests on over 100 crystals, our DFT code's and VASP's mean charges of an element differed by 0.01 e in the median, and by about 0.3 e at most, in perchlorates, where our DFT code's match a calculation with all the electrons."}, "notes": ["Sites are numbered by element in the order of the structure's list, and are given only where an element's atoms differ by 0.05 e or more.", "A Bader charge is not an oxidation state: in a salt it's usually smaller, and in an alloy it also counts how the atoms share the space.", "Our own script averages the atoms' charges, and gives any maximum of the density on a bond between two like atoms of a non-metal or metalloid to those atoms.", "The values leave out spin–orbit coupling.", "The remaining notes are on the crystal's structure and ground state.", "r²SCAN+rVV10 can choose the wrong magnetic order, or give one to a crystal that really has none."], "caution": "The crystal's structure or ground state is in some doubt; see the notes after the results.", "values": {"mean_charges_e": {"Cr": 1.09, "Ta": 2.1, "S": -0.88}, "charges_of_unlike_sites_e": {"S1": -0.9, "S2": -0.9, "S3": -0.85}, "mean_basin_volumes_Å3": {"Cr": 12.9, "Ta": 11.8, "S": 23.4}}, "structure": {"cell": {"a": 11.996, "b": 3.268, "c": 10.043, "beta": 115.94}, "sites": [["Cr", "2a", 0, 0, 0], ["Ta", "4i", 0.3133, 0, 0.7044], ["S", "4i", 0.0138, 0, 0.2407], ["S", "4i", 0.2165, 0, 0.1268], ["S", "4i", 0.3397, 0, 0.4605]], "relaxed_in": "r²SCAN+rVV10", "starting_structure": "a calculated one from the Alexandria database"}, "ground_state": {"method": "r²SCAN+rVV10", "program": "our DFT code", "energy_above_hull_meV_per_atom": 95, "magnetic_order": "antiferromagnetic"}, "notes_on_the_results": {"notes": ["The remaining notes are on the crystal's structure and ground state.", "Another structure of this formula, one from Alexandria in space group C2/m too but with its atoms arranged differently, lies 84 meV per atom below the crystal.", "Calculated moments can open a gap as narrow as this crystal's in one that is really a metal, as r²SCAN's do in TaSe₂, though a real gap may also be wider."]}, "run_times": {"this_property": ["Our DFT code, r²SCAN+rVV10 single point with Bader charges (18 atoms, 120 k-points, spin-polarised): 34 s on 16 vCPUs (Intel Xeon)."]}}